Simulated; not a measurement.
{"formula": "MgSiO3", "space_group": "Pnma", "property": "point defect", "of": {"defect": "Si vacancy"}, "method": {"name": "r²SCAN supercell at one k-point, searched from several starting structures in PBEsol, corrected for its size, and set against HSE06's band edges", "program": "VASP 6.6.1, with our DFT code for the band edges and the permittivity, and pydefect 0.10.1 for the correction", "known_error": "This sort of defect wasn't checked systematically, but donors' levels deeper than 0.1 eV were 0.4 eV from measured ones on average, and anion vacancies' 0.6 eV, and localised holes were up to 0.8 eV too deep; formation energies were 0.5 eV off for Schottky and Frenkel pairs, nearly all in halides, and a like calculation of neutral oxygen vacancies was 0.8 eV off."}, "notes": ["Charges from +4 to −4 were calculated, in a supercell of 80 atoms whose images lie 9.5 Å apart. There, at one mean-value k-point, away from Γ, VASP relaxed 84 defect structures with PBEsol, and then, with r²SCAN, the best at each charge that the defect held. A relaxation stops, often at its first step in the second functional, once it is predicted to gain under 4 meV more in the first or 8 meV in the second, and that gain is counted. One that runs out of steps may have up to 50 meV left. The size correction (after Kumagai and Oba) uses a static permittivity of 13 to 24 by axis.", "At a charge of −2 or above, the vacancy's holes can bond the anions around it in many ways. So further starting structures brought those anions together, or moved one towards the empty site. The most promising new structures, if any, were also relaxed in r²SCAN, and count where it finds them clearly lower. A still lower one isn't ruled out.", "The remaining notes are on the crystal's structure and ground state.", "The measured crystal that matches it was made under high pressure, and may be only metastable at normal pressure.", "A real form can lie above another if it is made at high pressure or temperature. DFT can also misrank two forms, as r²SCAN puts rutile above anatase, and hcp Co above bcc.", "The gap in r²SCAN is typically 20 to 30% too narrow, by our tests."], "caution": "Some of these results are doubtful; see the notes after them.", "values": {"host_band_gap_eV": 7.93, "stable_charges": null, "transition_levels": [{"charges": "-2/-3", "above_valence_band_eV": null, "below_conduction_band_eV": null}, {"charges": "-3/-4", "above_valence_band_eV": 3.05, "below_conduction_band_eV": 4.88, "kind": "hole localised at the defect"}], "formation_energy_with_fermi_level_at_valence_band_top_eV": {"+4": 1.5, "+3": 2.69, "0": 6.54, "-2": null, "-3": 12.05, "-4": 15.11}, "formation_energy_with_fermi_level_in_mid_gap_eV": -0.76, "growth_for_these_energies": {"favours_the_defect": "most", "chemical_potentials_from_elements_at_0_K_eV": {"Si": -6.86}, "in_equilibrium_with": ["the phases into which the crystal would decompose, in its place", "O₂ gas at 1000 K and 1 bar", "solid SiO₂ from the Materials Project"]}, "opposite_growth": {"chemical_potentials_from_elements_at_0_K_eV": {"Si": 0.0}, "in_equilibrium_with": ["the phases into which the crystal would decompose, in its place", "elemental Si"], "adds_to_formation_energy_eV": 6.86}, "unpaired_electrons": {"-3": 1, "-4": 0}, "capture_of_a_carrier": {"charge_before": -3, "captures": "electron", "zero_phonon_line_eV": 4.88, "relaxation_energy_eV": 1.76, "mean_phonon_energy_meV": 80, "huang_rhys_factor": 22.0, "classical_barrier_to_nonradiative_capture_eV": 1.38, "emission_peak_if_radiative_eV": 3.12, "emission_width_at_300_K_eV": 0.92}}, "structure": {"cell": {"a": 4.933, "b": 6.899, "c": 4.774}, "sites": [["Mg", "4c", 0.0576, 0.25, 0.4849], ["Si", "4a", 0, 0, 0], ["O", "4c", 0.466, 0.25, 0.6034], ["O", "8d", 0.2015, 0.5534, 0.6965]], "relaxed_in": "r²SCAN", "starting_structure": "a measured one from the Crystallography Open Database"}, "ground_state": {"method": "r²SCAN", "program": "our DFT code", "energy_above_hull_meV_per_atom": 201, "magnetic_order": "none"}, "notes_on_the_results": {"notes": ["Aligned by the mean electrostatic potential, HSE06's valence-band top lies 0.93 eV below r²SCAN's, and its conduction-band bottom 0.14 eV above r²SCAN's, whose gap is 6.87 eV with the supercell's settings. Unless it is said below, a deep level stays put while those edges move, so its depth changes by that edge's shift.", "At the level (−3/−4) the hole is localised on a single O (one with 3 Mg and 1 Si neighbours). Its energy is taken from the orbital that it empties, in the distorted cell with that orbital filled, since r²SCAN would spread it out, and moves with the valence-band top from r²SCAN to HSE06.", "At a charge of −4, its 6 nearest O (at first 1.79 Å away) move about 0.2 Å outwards. At a charge of 0, one O atom nearby moves 1.4 Å, and then has 2 O at 1.45 to 1.51 Å. At a charge of +3, with one unpaired electron and 83% of the atoms' spin on two O, one O atom nearby moves 1.4 Å, and then has 2 O at 1.45 to 1.51 Å, while one other O atom moves 1.0 Å, and 5 atoms have between them formed 3 O–O bonds of 1.45 to 1.51 Å. At a charge of +4, one O atom nearby moves 1.3 Å, and then has 2 O at 1.45 to 1.50 Å, while one other O atom moves 1.3 Å, and 6 atoms have between them formed 4 O–O bonds of 1.45 to 1.50 Å. At a charge of −3 the defect has the localised hole. 71% of its orbital is on one O, with 20% on another O nearby. The first O's bond to Si, of 1.63 Å, lengthens by 0.09 Å, and its 3 bonds to Mg, of 1.89 to 2.56 Å, lengthen by between 0.04 and 0.35 Å. The O moves 0.22 Å relative to those neighbours.", "At a charge of +2 it or the atoms near it can rearrange, but the best such structure that was found misses being stable by 0.55 eV where it comes nearest: one O atom nearby moves 1.1 Å towards the site, and then has 2 O at 1.43 to 1.53 Å, while one other O atom moves 1.1 Å towards the site, and 4 atoms have between them formed 3 O–O bonds of 1.43 to 1.53 Å.", "These energies put the crystal 194 meV per atom above its competing phases of other formulas, so it is taken as level with them, which narrows the chemical potentials' range or fixes them.", "At a charge of −3 the defect can capture an electron from the conduction-band bottom, which frees 4.88 eV. The atoms then move, by 2.0 amu^½ Å in mass-weighted distance, and give 1.76 eV to phonons, so the emission peaks at 3.12 eV. Of that relaxation, 0.56 eV is the correction for the cell's size, mostly for the ions' polarisation beyond it. The motion and its forces are only those within the cell. By the forces that set off that motion, the phonons' mean energy is 80 meV, and so the Huang–Rhys factor is 22. That makes the band 0.88 eV wide at half its height in the cold, and 0.92 eV at 300 K. The two states' parabolas cross 1.4 eV up, which is the classical barrier to capture without light. Any error in HSE06's gap passes into these energies. Stiff modes rule the phonons' mean energy, so the Huang–Rhys factor is a lower bound. In our tests in GaN, this method's emission peaks were 0.15 to 0.9 eV too low.", "These further numbers aren't settled. States at a charge of +1, −1 and −2 aren't counted, since this method can't put a further, loosely held hole on the same footing as the trapped first one. If they are counted, then by r²SCAN's own states, at +4, +3, +2, +1, 0, −1, −2, −3 and −4, without the trapped one, (+3/+1) lies 1.25 eV above the valence-band top, (+1/0) lies 1.35 eV above the valence-band top, the metastable (−1/−2) lies 1.77 eV above the valence-band top, (0/−2) lies 2.01 eV above the valence-band top and (−2/−3) lies 2.19 eV above the valence-band top.", "The closed shell at a charge of +2 came out unstable beside a stable open one, from whose structure it wasn't started. So a lower form or spin of it may have been missed, and its energy and levels aren't settled. With the Fermi level at the conduction-band bottom, Mg on Si's site and a distant vacancy of Mg together cost 1.9 eV less, so there this vacancy may turn into such a pair. The charge +1 came out stable among r²SCAN's own states, so the level that skips it may be false. By this method a hole also traps itself in the perfect crystal, by 0.83 eV, so no more than the rest of its depth binds it to the defect. Whether a charge more positive than −2 is stable isn't known, since that turns on an energy that this method can't give.", "These numbers aren't settled, and are only for information. The charges that came out stable are +4, +3, 0, −3 and −4. With the Fermi level at the valence-band top, the formation energy came out at 4.52 eV at a charge of +2 and 11.80 eV or less at −2. A bound isn't a run's energy, but that of the next charge with a weakly bound carrier added. Counted from the valence-band top, the runs put the level (+4/+3) at 1.19 eV, the level (+3/0) at 1.28 eV and the level (0/−3) at 1.84 eV.", "O₂ is taken as no richer than at 1000 K and 1 bar, and all else is at 0 K. With the Fermi level less than 4.16 eV below the conduction-band bottom its energy is below zero, so it would form until it had pushed the Fermi level back. No growth is in equilibrium with so unstable a crystal. Its own atoms' chemical potentials are on average 0.19 eV higher than those that are used, and one element's may be many times that, which would shift the formation energies, but not the levels.", "The size correction reaches 3.7 eV, so the energy at a charge of −4 is less sure. Only the nearest neighbours are listed, so longer bonds may be left out. HSE06 often makes so wide a gap too narrow, by a few tenths of an eV or, in the widest, by over 2 eV, so levels may lie further from one edge or both than is given, and one just inside the true gap may be missed. The edges' error also passes into the formation energies of charged states, and of those with a shallow or localised carrier.", "The remaining notes are on the crystal's structure and ground state.", "The crystal lies 201 meV per atom above another structure of this formula, a measured one (COD 1548551) in space group P2_1/c."]}, "run_times": {"this_property": ["Our DFT code, r²SCAN single point (20 atoms, 72 k-points): 11 s on 4 vCPUs (Intel Xeon).", "Our DFT code, HSE06 single point with band energies (20 atoms, 32 k-points, bands at 1 k-point): 34 s on 16 vCPUs (Intel Xeon).", "Our DFT code, r²SCAN single point with band energies (20 atoms, 108 k-points, bands at 4 k-points): 12 s on 4 vCPUs (Intel Xeon).", "Our DFT code, r²SCAN DFPT Γ-point phonons, permittivity and Born charges with their ground state (20 atoms, 72 k-points, further k-points of its own for the field's response): 28 s on 16 vCPUs (AMD EPYC).", "pydefect, finite-size charge corrections, 80 runs: 1 to 3 s each on 4 vCPUs, summing to 3.1 min.", "Its runs, timed or not, include those on the perfect crystal, and any on an element, but not those behind its hull of competing phases."]}}